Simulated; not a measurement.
{"material": "amorphous Dy₀.₉Si₀.₁O₁.₅₅ on SiGe", "family": "amorphous insulators on silicon, germanium and other cubic channels", "design": {"channel": "SiGe", "host": "Dy", "guest": "Si", "share": 0.1, "nitrogen": 0}, "what": "one periodic stack of amorphous Dy₀.₉Si₀.₁O₁.₅₅ and SiGe(001), with two interfaces", "formula": "Dy40Ge44O84Si48", "method": "A stack is periodic, with two abrupt interfaces on SiGe(001), and has no native oxide, interlayer, hydrogen or fixed charge. The insulator has just enough extra anions to take the electrons of the faces' cut bonds. The channel is an unstrained, ordered cell of eight atoms, and not a random alloy. The insulator was melted and quenched between the faces by the learned potential PET-MAD, with every mass set to 25 u, under restraints that keep the channel whole, its back bonds free of anions, the anions apart and the film unpolarised. Then r²SCAN relaxed it for up to about eight steps at one k-point, with the channel's inner planes held, and lined up the two sides by the potentials at their atoms. The insulator's edges are medians over 6 cells of the glass alone, which PET-MAD quenched and r²SCAN relaxed. They are from PBE0 with 1/ε∞ of exact exchange, in one snapshot of PET-MAD's zero-point and 300 K vibrations. The channel's edges are HSE06's at r²SCAN's lattice, with the valence edge raised as spin–orbit coupling raises r²SCAN's. The code is our DFT code, but for the channel's lattice and spin–orbit shift and the glass's ε∞, which are VASP's.", "check_against_measurements": {"summary": "This method failed its check, against internal photoemission from one group on 12 channels and photoemission from seven groups on silicon. Between channels, a change in the insulator's conduction edge over the channel's valence edge was 0.68 eV off (root mean square), where 0.5 was allowed and predicting no change gives 0.70. A change of insulator was 0.69 eV off for electrons, against 0.64, and 0.87 for holes, against 0.92. Without silica, both were about twice as far off as predicting no change. Against internal photoemission, the conduction edges of insulators other than silica lay 0.5 eV too low on silicon, on average, and 0.5 eV too high on germanium. Barriers for holes were 0.7 eV too high on average, and Al₂O₃'s and HfO₂'s on silicon 0.9 to 2.3 eV too high. Nine of the alloy channels weren't compared, SiGe among them. The channel's gap, which the barrier for electrons subtracts, is unchecked, as are the density, the permittivity and the bonds.", "properties": {}}, "known_limit": "Where our DFT code holds a lanthanide's 4f shell in the core, it uses pslibrary's PAW files with an added f projector. That projector was set by agreement with VASP, so a repeat in VASP isn't wholly independent.", "caveats": ["The potential feels no long-range field, and it sets where the ions near the interface end up, and so the interface's dipole. Melting eight pairs again in r²SCAN moved their mean barriers by up to 0.7 eV, and the standard errors leave that out.", "A stack has a gap if r²SCAN gives it over 0.3 eV at its one k-point. The others are averaged in, and the mean is unsound if they are the majority.", "The learned potential treated Dy as Y. DFT has Dy with its 4f shell in the core, so the edges leave out any 4f levels.", "By our own rule, a cell is partly crystallised if its cations' strongest Bragg peak is over half a perfect crystal's. Glassy ones have 0.15 to 0.4 of it, and some lie between.", "The hybrid's gaps of these glasses can miss those of real films by about 2 eV either way. Silica's is 9.9 eV against a measured 8.9 (Afanas'ev and Stesmans, 2000)."], "this_stack": {"electron_barrier_ev": 2.039, "hole_barrier_ev": 2.706, "r2scan_gap_at_one_k_point_ev": 1.054}, "mean_of_all_stacks": {"electron_barrier_ev": 1.924, "hole_barrier_ev": 2.821, "percent_with_a_gap": 100.0}, "partly_crystallised": false, "strongest_bragg_peak_of_the_cations": 0.355, "mean_atom_of_the_channel_faces": {"bonds_to_insulator_anions": 2.062, "bonds_to_insulator_cations": 0.0, "bonds_along_the_face": 0.0, "share_with_under_four_bonds": 0.0}, "largest_force_left_ev_angstrom": 0.102, "quench_ps": 13.8, "structure_from_learned_potential": {"lattice_angstrom": [[11.106, 0.0, 0.0], [0.0, 11.106, 0.0], [0.0, 0.0, 30.895]], "sites_fractional": [["Si", 0.969, 0.9797, 0.4524], ["Ge", 0.2634, 0.2556, 0.445], ["Si", 0.9676, 0.4762, 0.4579], ["Ge", 0.2578, 0.78, 0.4502], ["Si", 0.4721, 0.9889, 0.4553], ["Ge", 0.7594, 0.2613, 0.4505], ["Si", 0.4669, 0.4916, 0.4445], ["Ge", 0.7602, 0.7636, 0.4507], ["Si", 0.1084, 0.3752, 0.409], ["Ge", 0.382, 0.1179, 0.4022], ["Si", 0.1135, 0.8842, 0.4056], ["Ge", 0.368, 0.636, 0.4028], ["Si", 0.6161, 0.3778, 0.4064], ["Ge", 0.8746, 0.1237, 0.4053], ["Si", 0.6152, 0.8815, 0.4091], ["Ge", 0.8787, 0.6188, 0.4076], ["Si", 0.0018, 0.2472, 0.3606], ["Ge", 0.2437, 0.0002, 0.3593], ["Si", 0.0019, 0.7475, 0.3614], ["Ge", 0.2383, 0.4993, 0.3614], ["Si", 0.5046, 0.2492, 0.3597], ["Ge", 0.7421, 0.0001, 0.361], ["Si", 0.5043, 0.753, 0.3606], ["Ge", 0.7455, 0.5004, 0.3611], ["Si", 0.1223, 0.125, 0.3145], ["Ge", 0.3778, 0.375, 0.3145], ["Si", 0.1223, 0.625, 0.3145], ["Ge", 0.3778, 0.875, 0.3145], ["Si", 0.6223, 0.125, 0.3145], ["Ge", 0.8778, 0.375, 0.3145], ["Si", 0.6223, 0.625, 0.3145], ["Ge", 0.8778, 0.875, 0.3145], ["Si", 0.0027, 0.0, 0.2696], ["Ge", 0.2472, 0.25, 0.2696], ["Si", 0.0027, 0.5, 0.2696], ["Ge", 0.2472, 0.75, 0.2696], ["Si", 0.5027, 0.0, 0.2696], ["Ge", 0.7472, 0.25, 0.2696], ["Si", 0.5027, 0.5, 0.2696], ["Ge", 0.7472, 0.75, 0.2696], ["Si", 0.1223, 0.375, 0.2247], ["Ge", 0.3778, 0.125, 0.2247], ["Si", 0.1223, 0.875, 0.2247], ["Ge", 0.3778, 0.625, 0.2247], ["Si", 0.6223, 0.375, 0.2247], ["Ge", 0.8778, 0.125, 0.2247], ["Si", 0.6223, 0.875, 0.2247], ["Ge", 0.8778, 0.625, 0.2247], ["Si", 0.0027, 0.25, 0.1797], ["Ge", 0.2472, 0.0, 0.1797], ["Si", 0.0027, 0.75, 0.1797], ["Ge", 0.2472, 0.5, 0.1797], ["Si", 0.5027, 0.25, 0.1797], ["Ge", 0.7472, 0.0, 0.1797], ["Si", 0.5027, 0.75, 0.1797], ["Ge", 0.7472, 0.5, 0.1797], ["Si", 0.1223, 0.125, 0.1348], ["Ge", 0.3778, 0.375, 0.1348], ["Si", 0.1223, 0.625, 0.1348], ["Ge", 0.3778, 0.875, 0.1348], ["Si", 0.6223, 0.125, 0.1348], ["Ge", 0.8778, 0.375, 0.1348], ["Si", 0.6223, 0.625, 0.1348], ["Ge", 0.8778, 0.875, 0.1348], ["Si", 0.9985, 0.0087, 0.0885], ["Ge", 0.2465, 0.2496, 0.0882], ["Si", 0.0085, 0.4973, 0.0882], ["Ge", 0.2451, 0.754, 0.0875], ["Si", 0.5018, 0.0003, 0.0887], ["Ge", 0.7541, 0.2446, 0.0888], ["Si", 0.4992, 0.5058, 0.0923], ["Ge", 0.7568, 0.7421, 0.0898], ["Si", 0.1083, 0.3583, 0.042], ["Ge", 0.3797, 0.1246, 0.0412], ["Si", 0.1153, 0.8852, 0.0435], ["Ge", 0.384, 0.6298, 0.0446], ["Si", 0.6224, 0.3793, 0.0518], ["Ge", 0.8945, 0.1416, 0.0371], ["Si", 0.6268, 0.8676, 0.0485], ["Ge", 0.8962, 0.6302, 0.0409], ["Si", 0.0077, 0.2202, 0.9668], ["Ge", 0.2243, 0.0197, 0.9945], ["Si", 0.001, 0.778, 0.9919], ["Ge", 0.2618, 0.4803, 0.0066], ["Si", 0.4967, 0.2776, 0.0047], ["Ge", 0.7547, 0.9891, 0.0035], ["Si", 0.5323, 0.7337, 0.0009], ["Ge", 0.739, 0.5078, 0.0057], ["Dy", 0.7828, 0.3797, 0.637], ["O", 0.7428, 0.0523, 0.6985], ["Dy", 0.3779, 0.3749, 0.5302], ["O", 0.1921, 0.361, 0.6559], ["O", 0.1173, 0.187, 0.8402], ["O", 0.1936, 0.7337, 0.4995], ["O", 0.481, 0.7494, 0.6958], ["O", 0.4388, 0.8846, 0.871], ["O", 0.9635, 0.4811, 0.6236], ["Dy", 0.5776, 0.1828, 0.716], ["O", 0.5622, 0.2602, 0.9581], ["O", 0.9053, 0.6729, 0.7702], ["O", 0.9266, 0.6429, 0.8977], ["Dy", 0.3022, 0.7368, 0.9253], ["O", 0.7232, 0.5635, 0.608], ["O", 0.0103, 0.5332, 0.5028], ["Dy", 0.069, 0.5227, 0.9177], ["Dy", 0.9062, 0.1535, 0.5481], ["Dy", 0.3077, 0.7013, 0.5623], ["O", 0.6777, 0.0288, 0.9558], ["O", 0.3662, 0.2388, 0.7101], ["Dy", 0.4371, 0.9254, 0.6437], ["O", 0.5167, 0.8058, 0.7839], ["O", 0.9538, 0.8343, 0.6653], ["O", 0.7082, 0.5178, 0.7678], ["O", 0.7431, 0.036, 0.5726], ["Dy", 0.0691, 0.0171, 0.8099], ["O", 0.2792, 0.0271, 0.7928], ["O", 0.3685, 0.3833, 0.4552], ["Dy", 0.0097, 0.7184, 0.838], ["O", 0.975, 0.9068, 0.8602], ["O", 0.7182, 0.0993, 0.8621], ["O", 0.0109, 0.0256, 0.4998], ["O", 0.0774, 0.6973, 0.5861], ["Dy", 0.2608, 0.0479, 0.7196], ["O", 0.1092, 0.6221, 0.6976], ["O", 0.8483, 0.8103, 0.5787], ["Dy", 0.3174, 0.8294, 0.8083], ["O", 0.3816, 0.3677, 0.9917], ["O", 0.25, 0.5295, 0.9511], ["Dy", 0.3004, 0.661, 0.6884], ["O", 0.8971, 0.115, 0.8032], ["O", 0.268, 0.5098, 0.5591], ["O", 0.4869, 0.5219, 0.8169], ["Dy", 0.6142, 0.8482, 0.8427], ["Dy", 0.0272, 0.8233, 0.5341], ["O", 0.7698, 0.4609, 0.9516], ["O", 0.9736, 0.3381, 0.7543], ["O", 0.6392, 0.6365, 0.9857], ["O", 0.3674, 0.8921, 0.4717], ["Si", 0.5331, 0.5483, 0.866], ["Dy", 0.0776, 0.4731, 0.5667], ["Dy", 0.3073, 0.2055, 0.8327], ["Dy", 0.654, 0.3729, 0.8096], ["Dy", 0.5716, 0.6601, 0.6389], ["O", 0.2465, 0.0557, 0.6445], ["Dy", 0.7546, 0.669, 0.9218], ["O", 0.8616, 0.3789, 0.4695], ["O", 0.2688, 0.2131, 0.5003], ["O", 0.035, 0.3508, 0.9468], ["Dy", 0.3928, 0.3574, 0.6464], ["O", 0.8876, 0.8605, 0.4684], ["O", 0.7035, 0.7072, 0.7229], ["Dy", 0.9038, 0.1646, 0.7292], ["O", 0.4881, 0.5492, 0.4916], ["O", 0.2585, 0.3598, 0.7779], ["O", 0.7801, 0.2719, 0.5827], ["Dy", 0.6504, 0.8664, 0.5592], ["O", 0.0975, 0.7186, 0.9588], ["O", 0.506, 0.0626, 0.4986], ["O", 0.2178, 0.8581, 0.7008], ["O", 0.4839, 0.9878, 0.5799], ["Dy", 0.9923, 0.3303, 0.8229], ["Dy", 0.518, 0.6254, 0.7553], ["Dy", 0.4039, 0.3649, 0.9183], ["O", 0.9908, 0.0411, 0.6066], ["O", 0.1963, 0.9139, 0.5607], ["Dy", 0.3264, 0.0629, 0.5465], ["O", 0.7039, 0.9659, 0.7918], ["Dy", 0.4727, 0.009, 0.9255], ["O", 0.598, 0.3058, 0.6634], ["O", 0.4094, 0.1701, 0.8929], ["O", 0.3115, 0.7809, 0.6264], ["Dy", 0.7373, 0.2891, 0.9148], ["O", 0.5809, 0.412, 0.8808], ["O", 0.2186, 0.7084, 0.8618], ["O", 0.0723, 0.508, 0.8437], ["O", 0.7041, 0.1998, 0.7765], ["O", 0.4765, 0.0138, 0.7069], ["O", 0.6384, 0.8567, 0.6363], ["Si", 0.3752, 0.3459, 0.7472], ["O", 0.4841, 0.2884, 0.7774], ["Dy", 0.1368, 0.892, 0.6298], ["O", 0.7033, 0.7264, 0.5025], ["Dy", 0.8562, 0.9827, 0.9072], ["O", 0.3188, 0.6601, 0.7692], ["Dy", 0.8216, 0.9671, 0.6344], ["O", 0.058, 0.2749, 0.5667], ["O", 0.7422, 0.1833, 0.4992], ["Dy", 0.6394, 0.5589, 0.5388], ["Si", 0.7536, 0.0944, 0.8105], ["O", 0.5234, 0.7001, 0.5697], ["O", 0.4788, 0.7953, 0.9581], ["O", 0.0623, 0.0507, 0.7348], ["O", 0.6408, 0.6451, 0.8633], ["Dy", 0.9048, 0.6685, 0.6264], ["Dy", 0.0454, 0.7861, 0.7269], ["O", 0.81, 0.344, 0.8524], ["Dy", 0.2654, 0.5277, 0.823], ["O", 0.1155, 0.8271, 0.7915], ["Dy", 0.6126, 0.1868, 0.557], ["O", 0.4141, 0.4676, 0.7217], ["O", 0.3904, 0.2359, 0.582], ["O", 0.4128, 0.5486, 0.6395], ["O", 0.5686, 0.3781, 0.545], ["O", 0.2913, 0.9458, 0.9496], ["O", 0.1192, 0.1252, 0.9691], ["O", 0.4252, 0.5825, 0.8977], ["O", 0.8884, 0.8619, 0.9719], ["O", 0.8957, 0.1695, 0.937], ["Dy", 0.626, 0.8889, 0.7266], ["O", 0.2865, 0.3785, 0.8666], ["Dy", 0.0368, 0.4385, 0.6943], ["Dy", 0.0998, 0.2028, 0.6292], ["Si", 0.8007, 0.6069, 0.7407], ["O", 0.8528, 0.5421, 0.6971], ["O", 0.9373, 0.2621, 0.6686], ["O", 0.7279, 0.8453, 0.898]]}, "structure_after_r2scan": {"lattice_angstrom": [[11.106, 0.0, 0.0], [0.0, 11.106, 0.0], [0.0, 0.0, 30.895]], "sites_fractional": [["Si", 0.9686, 0.9708, 0.4508], ["Ge", 0.2638, 0.2509, 0.4444], ["Si", 0.9673, 0.4768, 0.4569], ["Ge", 0.2704, 0.7735, 0.4479], ["Si", 0.4761, 0.9864, 0.4542], ["Ge", 0.7652, 0.2595, 0.4509], ["Si", 0.4644, 0.4887, 0.4489], ["Ge", 0.7583, 0.7555, 0.4494], ["Si", 0.1092, 0.3715, 0.4098], ["Ge", 0.3843, 0.1178, 0.4018], ["Si", 0.1162, 0.8756, 0.406], ["Ge", 0.3768, 0.6303, 0.402], ["Si", 0.6167, 0.3756, 0.4095], ["Ge", 0.8771, 0.1219, 0.405], ["Si", 0.6175, 0.8774, 0.409], ["Ge", 0.8777, 0.6163, 0.4061], ["Si", 0.0024, 0.247, 0.3601], ["Ge", 0.244, 0.9977, 0.3595], ["Si", 0.0011, 0.7459, 0.3605], ["Ge", 0.2389, 0.4972, 0.3616], ["Si", 0.5056, 0.2512, 0.3599], ["Ge", 0.7424, 0.9992, 0.3607], ["Si", 0.5059, 0.7527, 0.3596], ["Ge", 0.7429, 0.4962, 0.361], ["Si", 0.1223, 0.125, 0.3145], ["Ge", 0.3778, 0.375, 0.3145], ["Si", 0.1223, 0.625, 0.3145], ["Ge", 0.3778, 0.875, 0.3145], ["Si", 0.6223, 0.125, 0.3145], ["Ge", 0.8778, 0.375, 0.3145], ["Si", 0.6223, 0.625, 0.3145], ["Ge", 0.8778, 0.875, 0.3145], ["Si", 0.0027, 0.0, 0.2696], ["Ge", 0.2472, 0.25, 0.2696], ["Si", 0.0027, 0.5, 0.2696], ["Ge", 0.2472, 0.75, 0.2696], ["Si", 0.5027, 0.0, 0.2696], ["Ge", 0.7472, 0.25, 0.2696], ["Si", 0.5027, 0.5, 0.2696], ["Ge", 0.7472, 0.75, 0.2696], ["Si", 0.1223, 0.375, 0.2247], ["Ge", 0.3778, 0.125, 0.2247], ["Si", 0.1223, 0.875, 0.2247], ["Ge", 0.3778, 0.625, 0.2247], ["Si", 0.6223, 0.375, 0.2247], ["Ge", 0.8778, 0.125, 0.2247], ["Si", 0.6223, 0.875, 0.2247], ["Ge", 0.8778, 0.625, 0.2247], ["Si", 0.0027, 0.25, 0.1797], ["Ge", 0.2472, 0.0, 0.1797], ["Si", 0.0027, 0.75, 0.1797], ["Ge", 0.2472, 0.5, 0.1797], ["Si", 0.5027, 0.25, 0.1797], ["Ge", 0.7472, 0.0, 0.1797], ["Si", 0.5027, 0.75, 0.1797], ["Ge", 0.7472, 0.5, 0.1797], ["Si", 0.1223, 0.125, 0.1348], ["Ge", 0.3778, 0.375, 0.1348], ["Si", 0.1223, 0.625, 0.1348], ["Ge", 0.3778, 0.875, 0.1348], ["Si", 0.6223, 0.125, 0.1348], ["Ge", 0.8778, 0.375, 0.1348], ["Si", 0.6223, 0.625, 0.1348], ["Ge", 0.8778, 0.875, 0.1348], ["Si", 0.9989, 0.0082, 0.0877], ["Ge", 0.2469, 0.2497, 0.0883], ["Si", 0.0102, 0.497, 0.0884], ["Ge", 0.2454, 0.7524, 0.0876], ["Si", 0.5012, 0.9983, 0.0881], ["Ge", 0.755, 0.2439, 0.0883], ["Si", 0.4976, 0.5054, 0.0926], ["Ge", 0.7539, 0.7429, 0.0897], ["Si", 0.1053, 0.3547, 0.0424], ["Ge", 0.3773, 0.1219, 0.0403], ["Si", 0.1144, 0.881, 0.0431], ["Ge", 0.3794, 0.6241, 0.0437], ["Si", 0.6191, 0.3767, 0.0523], ["Ge", 0.8905, 0.1362, 0.035], ["Si", 0.6216, 0.863, 0.0468], ["Ge", 0.8932, 0.6287, 0.0412], ["Si", 0.9949, 0.1963, 0.9647], ["Ge", 0.2231, 0.0112, 0.9928], ["Si", 0.9927, 0.7774, 0.9923], ["Ge", 0.2577, 0.4727, 0.0057], ["Si", 0.4932, 0.2762, 0.0049], ["Ge", 0.7539, 0.9786, 0.0018], ["Si", 0.5263, 0.7254, 0.0003], ["Ge", 0.7361, 0.5057, 0.0075], ["Dy", 0.7762, 0.3494, 0.6387], ["O", 0.7311, 0.0334, 0.697], ["Dy", 0.3782, 0.3505, 0.5309], ["O", 0.189, 0.3399, 0.6538], ["O", 0.1094, 0.158, 0.8389], ["O", 0.2255, 0.7108, 0.4984], ["O", 0.4597, 0.717, 0.6935], ["O", 0.431, 0.8633, 0.8672], ["O", 0.9625, 0.4534, 0.6222], ["Dy", 0.5655, 0.153, 0.7157], ["O", 0.5648, 0.2534, 0.9596], ["O", 0.8916, 0.6521, 0.7655], ["O", 0.9086, 0.6262, 0.8958], ["Dy", 0.2853, 0.7188, 0.9252], ["O", 0.7174, 0.5195, 0.6079], ["O", 0.0135, 0.537, 0.5014], ["Dy", 0.0486, 0.5068, 0.9189], ["Dy", 0.9034, 0.1201, 0.549], ["Dy", 0.3375, 0.6591, 0.5595], ["O", 0.6719, 0.0146, 0.9544], ["O", 0.3528, 0.2134, 0.7089], ["Dy", 0.4059, 0.8909, 0.6443], ["O", 0.5061, 0.7781, 0.7814], ["O", 0.9428, 0.8114, 0.6636], ["O", 0.6986, 0.4933, 0.766], ["O", 0.7333, 0.0055, 0.57], ["Dy", 0.0582, 0.9893, 0.808], ["O", 0.2677, 0.0009, 0.7909], ["O", 0.3662, 0.3793, 0.4567], ["Dy", 0.9983, 0.6926, 0.8351], ["O", 0.953, 0.878, 0.8554], ["O", 0.6995, 0.0468, 0.8561], ["O", 0.0127, 0.0113, 0.4982], ["O", 0.0363, 0.6981, 0.5817], ["Dy", 0.2499, 0.0228, 0.7182], ["O", 0.0982, 0.5991, 0.6933], ["O", 0.7626, 0.7599, 0.5987], ["Dy", 0.3085, 0.8026, 0.8076], ["O", 0.3782, 0.3627, 0.988], ["O", 0.2306, 0.5259, 0.9514], ["Dy", 0.2916, 0.6236, 0.6791], ["O", 0.8872, 0.0904, 0.802], ["O", 0.2595, 0.4804, 0.56], ["O", 0.4796, 0.4863, 0.8142], ["Dy", 0.6082, 0.8328, 0.8385], ["Dy", 0.0558, 0.7903, 0.5218], ["O", 0.7677, 0.4528, 0.9537], ["O", 0.9667, 0.3106, 0.7547], ["O", 0.6351, 0.6293, 0.9856], ["O", 0.3649, 0.8959, 0.47], ["Si", 0.5204, 0.5279, 0.8623], ["Dy", 0.0684, 0.4438, 0.5646], ["Dy", 0.2991, 0.1771, 0.8317], ["Dy", 0.6459, 0.3479, 0.8085], ["Dy", 0.5878, 0.6471, 0.6396], ["O", 0.2337, 0.0313, 0.6411], ["Dy", 0.7324, 0.6433, 0.9179], ["O", 0.8578, 0.3851, 0.4707], ["O", 0.272, 0.1987, 0.4987], ["O", 0.0067, 0.3309, 0.9451], ["Dy", 0.3936, 0.3342, 0.6459], ["O", 0.8865, 0.8513, 0.4663], ["O", 0.6885, 0.6725, 0.7145], ["Dy", 0.8943, 0.1378, 0.7279], ["O", 0.4755, 0.5463, 0.4969], ["O", 0.2528, 0.3348, 0.7789], ["O", 0.7778, 0.2419, 0.5839], ["Dy", 0.6282, 0.8453, 0.5553], ["O", 0.0823, 0.718, 0.9569], ["O", 0.5141, 0.0472, 0.4999], ["O", 0.2143, 0.8346, 0.6952], ["O", 0.4511, 0.9243, 0.5758], ["Dy", 0.9839, 0.3016, 0.8234], ["Dy", 0.5003, 0.5981, 0.7532], ["Dy", 0.4061, 0.3328, 0.9156], ["O", 0.9741, 0.018, 0.6077], ["O", 0.1784, 0.9038, 0.556], ["Dy", 0.3217, 0.0368, 0.544], ["O", 0.7002, 0.9357, 0.7835], ["Dy", 0.4761, 0.978, 0.9228], ["O", 0.5907, 0.2803, 0.6644], ["O", 0.414, 0.1456, 0.891], ["O", 0.287, 0.7412, 0.62], ["Dy", 0.7397, 0.2825, 0.9191], ["O", 0.5781, 0.3997, 0.8816], ["O", 0.2008, 0.6889, 0.8619], ["O", 0.0612, 0.4811, 0.8462], ["O", 0.6935, 0.1733, 0.7754], ["O", 0.4552, 0.9876, 0.7074], ["O", 0.6024, 0.8559, 0.6469], ["Si", 0.3644, 0.3209, 0.7458], ["O", 0.4782, 0.2653, 0.7742], ["Dy", 0.1151, 0.8664, 0.6235], ["O", 0.7032, 0.7117, 0.5011], ["Dy", 0.8375, 0.958, 0.9041], ["O", 0.3089, 0.6291, 0.7727], ["Dy", 0.7979, 0.9363, 0.6348], ["O", 0.0536, 0.2485, 0.5651], ["O", 0.751, 0.1733, 0.4981], ["Dy", 0.6493, 0.5368, 0.5395], ["Si", 0.7438, 0.0615, 0.806], ["O", 0.5325, 0.6707, 0.5707], ["O", 0.4687, 0.7751, 0.956], ["O", 0.0488, 0.0184, 0.734], ["O", 0.6247, 0.6281, 0.8583], ["Dy", 0.8952, 0.6396, 0.6284], ["Dy", 0.043, 0.7653, 0.7237], ["O", 0.7997, 0.3141, 0.853], ["Dy", 0.2576, 0.503, 0.8271], ["O", 0.1077, 0.8006, 0.7894], ["Dy", 0.6155, 0.172, 0.5533], ["O", 0.3966, 0.4417, 0.7178], ["O", 0.4045, 0.2079, 0.5799], ["O", 0.4233, 0.5239, 0.634], ["O", 0.5732, 0.3583, 0.5363], ["O", 0.2896, 0.9329, 0.9488], ["O", 0.117, 0.1147, 0.9665], ["O", 0.4042, 0.5616, 0.8903], ["O", 0.8813, 0.8649, 0.973], ["O", 0.8871, 0.1404, 0.934], ["Dy", 0.6072, 0.8613, 0.7215], ["O", 0.2782, 0.3454, 0.8672], ["Dy", 0.0323, 0.4119, 0.6938], ["Dy", 0.0933, 0.1787, 0.6285], ["Si", 0.7885, 0.5804, 0.7371], ["O", 0.8461, 0.5094, 0.6955], ["O", 0.9371, 0.2388, 0.6691], ["O", 0.7013, 0.8237, 0.9003]]}, "definitions": "The barrier for holes is the channel's valence edge less the insulator's, and that for electrons is the insulator's conduction edge less the channel's. By our own rule, the glass's valence edge passes over one filled level for every 20 anions, which in oxides usually puts it 0.2 to 0.7 eV under the highest, and with nitrogen can put it further. Its conduction edge passes over up to as many empty levels that are spread over fewer than ten atoms.", "run_times": ["r²SCAN and HSE06 on the channel's crystal in our DFT code (8 atoms): 40 s on 16 vCPUs (AMD EPYC).", "melt, quench and vibrations of the glass with PET-MAD, 6 runs (102 atoms): 1,871 to 2,344 s each on 4 vCPUs (AMD EPYC, Intel Xeon).", "r²SCAN relaxation of the glass in our DFT code, 6 runs (102 atoms): 235 to 372 s each on 16 vCPUs (AMD EPYC, Intel Xeon).", "levels of the glass in our DFT code, once with HSE06 and twice with dielectric-dependent PBE0, 6 runs (102 atoms): 291 to 630 s each on 16 vCPUs (AMD EPYC, Intel Xeon).", "melt and quench of the insulator on the channel with PET-MAD, 10 runs (216 atoms): 834 to 1,366 s each on 16 vCPUs (AMD EPYC).", "r²SCAN relaxation of the stack in our DFT code, 10 runs (216 atoms): 158 to 418 s each on 16 vCPUs (AMD EPYC, Intel Xeon)."]}